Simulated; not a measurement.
{"formula": "AgCu2SbTe4", "space_group": "I-42m", "property": "optical response and colour of a metal", "method": {"name": "r²SCAN+rVV10", "program": "dft", "known_error": "In our tests on 21 metals, its reflectance near 633 nm missed the measured one by 4 percentage points in the median, but by 19 to 28 in copper, TiN and AuAl₂, and in an earlier test by 38 in VN."}, "notes": ["The spectrum is that of independent particles, without local fields or spin–orbit coupling. The free electrons' damping isn't calculated, but taken as 0.1 eV. The transitions between bands are smeared by 0.1 eV, and their lifetimes, which would smooth peaks and dips, are left out.", "A reflectance is a flat surface's at normal incidence, and the colour is that of its mirror reflection in daylight. They and ε are means over polarisations. The film is free-standing and has that mean ε, and the sunlight is AM1.5G. The sphere is far smaller than the wavelength, and a value for a range is a mean over photon energy. The dip is the lowest clear local minimum from 390 to 750 nm, and its place is only rough.", "r²SCAN+rVV10 puts the filled d bands of Cu too high, so any transitions from them begin too low, in a true metal by some tenths of an eV.", "The remaining notes are on the crystal's structure and ground state.", "r²SCAN+rVV10 puts Cu's and Ag's filled d levels too high, so such a compound's gap is typically 0.6 to 1.1 eV too narrow, and can close."], "caution": "Some of these results are doubtful; see the notes after them.", "values": {"unscreened_plasma_energy_of_free_electrons_eV": null, "polarisation_of_plasmon_and_onset": "none, as they are those of the mean ε", "lowest_plasmon_eV": null, "interband_onset_eV": null, "reflectance_percent": {"450 nm": 35, "550 nm": 41, "633 nm": 41, "650 nm": 40}, "permittivity_at_633_nm": {"ε1": 13, "ε2": 13}, "dip_in_reflectance": {"wavelength_nm": 430, "reflectance_percent": 32}, "interband_ε2": {"0.5 eV": 25, "0.75 eV": 27, "1 eV": 13, "1.25 eV": 7.3, "1.5 eV": 5.7, "2 eV": 14, "3 eV": 8.9, "5 eV": 6.6}, "colour_CIELAB": {"L*": 70, "a*": -2, "b*": 7, "C*": 7}, "sunlight_absorbed_by_an_opaque_piece_percent": 62, "daylight_through_a_10_nm_film_percent": 33, "width_of_hyperbolic_range_eV": 0.0, "absorption_of_a_small_sphere_in_water_um2_per_um3": {"400 to 700 nm": 14, "700 to 1350 nm": 6.4}, "mean_interband_ε2_from_800_to_2500_nm": 16}, "structure": {"cell": {"a": 6.182, "c": 12.149}, "sites": [["Ag", "2a", 0, 0, 0], ["Cu", "4d", 0, 0.5, 0.25], ["Sb", "2b", 0, 0, 0.5], ["Te", "8i", 0.2465, 0.2465, 0.1418]], "relaxed_in": "r²SCAN+rVV10", "starting_structure": "a calculated one from the Alexandria database"}, "ground_state": {"method": "r²SCAN+rVV10", "program": "dft", "energy_above_hull_meV_per_atom": 43, "magnetic_order": "none"}, "notes_on_the_results": {"notes": ["In this method it is a semimetal, whose few free carriers depend on how the Fermi level is smeared. Their plasma energy comes out about 1.1 eV, which is too rough to count as a value, and the plasmon gets none either.", "Up to 8 eV, the mean ε₂ of the transitions between bands has local peaks of 32 at 0.6 eV, 14 at 2.1 eV, 10 at 4.5 eV and 8.8 at 5.7 eV. It is already over 1 at 0.3 eV, the lowest energy that is looked at, so no onset is given.", "At 633 nm, depending on the polarisation, it reflects 38% across c and 47% along c, a contrast of 9 points.", "Between 0.5 and 5 eV, a small sphere of it in water absorbs with its most prominent peak at 1.17 eV, where its cross-section for each volume is 8.9 μm² per μm³ and ε is 2.4 + 7.5i for the polarisation that absorbs most. By 5 eV that cross-section has risen further, to 48. The sphere's plasmon needs ε₁ near −3.5 and a small ε₂.", "From 0.83 eV to 1.06 eV, ε₁ is negative for one polarisation and positive for another, and that is the widest of several such stretches. But to count as hyperbolic it has to be larger in size than ε₂ in both, and no such range is 0.05 eV wide. Within that stretch it comes nearest at 0.96 eV, where ε is 3.7 + 14i across c and −1.6 + 16i along c."]}, "run_times": {"this_property": ["r²SCAN+rVV10 single point with independent-particle optics (8 atoms, 245 k-points, 64 empty bands): 18 min on 4 vCPUs (AMD EPYC)."]}}